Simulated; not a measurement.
{"series": "MoCp2Cl2* + Al* → MoCp2Cl* + AlCl* (Cp is cyclopentadienyl, C5H5) on Mo(110)", "what_changes": "the layer that covers the face", "about": "These values are gathered from the members' own records, and the series may have further members that aren't given here. A pair of members is compared in the methods that have both. The methods disagree on it if two put it in opposite orders, each by more than any stated margin, and it's otherwise too close to tell if one is within that margin. Signs are counted likewise. A percentage is null where the mean size is within the margin. Agreement between methods doesn't show that they're right.", "quantities": [{"quantity": "the top above the reactants, in eV", "methods_and_checks": ["Plane-wave PAW DFT. rev-vdW-DF2 made the structures and vibrations, from starts that learned potentials proposed, and r²SCAN+rVV10, optB88-vdW and RPBE are single points on those structures. optB88-vdW is close kin to rev-vdW-DF2, so their agreement shows little. RPBE has no dispersion, so it binds large fragments too weakly, to the slab and to each other. A star marks what is adsorbed. Energies are electronic, with no zero-point energy unless they say so. PET-MAD ran with D3 dispersion. A covered cell keeps its whole layer, and no barrier to getting through that is counted. Against 15 barriers of small molecules on Ru, Rh, Ir and NiAl, derived from measurements (three are those of functionals that match molecular beams, one of them RPBE), the mean absolute error was 0.41 eV (46% of the mean size) in rev-vdW-DF2, 0.50 (55%) in r²SCAN+rVV10, 0.35 (39%) in optB88-vdW and 0.16 (18%) in RPBE. On average rev-vdW-DF2 put the 7 from the gas 0.56 eV (77%) too low, the 5 splittings on the surface 0.29 eV (31%) too low and the 3 recombinations 0.28 eV (22%) too high. In rev-vdW-DF2, 29 differences between them of over 0.2 eV (0.87 on average) were 58% off, and 86% had the right sign. So rev-vdW-DF2 missed our pass mark (0.2 eV and 25%, with differences under 50% off and 85% right in sign). RPBE met it. Trends between faces are barely tested. No measured case had a halogen, a precursor or a large ligand, or was on Mo or a silicide. That check is of clean faces. Among spectators only two values were checked, water's binding among O on Ru and CO's barrier to burning among O on Rh (with 0.44 of a layer, against the measured 0.5), and the mean absolute error was 0.18 eV (20% of the mean size) in rev-vdW-DF2, 0.33 (37%) in r²SCAN+rVV10, 0.18 (21%) in optB88-vdW and 0.27 (30%) in RPBE. These are too few for a pass."], "members": [{"member": "none", "rev-vdW-DF2": 0.11, "r²SCAN+rVV10": 0.2, "optB88-vdW": 0.13, "RPBE": 0.32}, {"member": "Al*, 25 in the cell, or 14.3 a nm²", "note": "Its own record lists doubts.", "rev-vdW-DF2": 0.78, "r²SCAN+rVV10": 0.74, "optB88-vdW": 0.81, "RPBE": 1.1}], "agreement": {"margin": 0.05, "all methods but RPBE": {"on_each_member's_sign": {"agree": 2, "disagree": 0}, "on_each_pair's_order": {"agree": 1, "disagree": 0}}, "all methods": {"on_each_member's_sign": {"agree": 2, "disagree": 0}, "on_each_pair's_order": {"agree": 1, "disagree": 0}}, "r²SCAN+rVV10 against rev-vdW-DF2": {"on_each_member's_sign": {"agree": 2, "disagree": 0}, "on_each_pair's_order": {"agree": 1, "disagree": 0}, "mean_difference": 0.025, "mean_absolute_difference_as_percent_of_the_mean_size": 14.6, "mean_absolute_difference_in_changes_between_members_as_percent_of_their_mean_size": 19.4}, "optB88-vdW against rev-vdW-DF2": {"on_each_member's_sign": {"agree": 2, "disagree": 0}, "on_each_pair's_order": {"agree": 1, "disagree": 0}, "mean_difference": 0.025, "mean_absolute_difference_as_percent_of_the_mean_size": 5.6, "mean_absolute_difference_in_changes_between_members_as_percent_of_their_mean_size": 1.5}, "RPBE against rev-vdW-DF2": {"on_each_member's_sign": {"agree": 2, "disagree": 0}, "on_each_pair's_order": {"agree": 1, "disagree": 0}, "mean_difference": 0.265, "mean_absolute_difference_as_percent_of_the_mean_size": 59.6, "mean_absolute_difference_in_changes_between_members_as_percent_of_their_mean_size": 16.4}}}]}